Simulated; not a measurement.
{"film": "amorphous InGaZnO₄ of low density (4.75 g/cm³)", "defect": "one added H", "series": "Added H atoms in amorphous InGaZnO₄ of low density (4.75 g/cm³), from site to site", "method": "Plane-wave PAW DFT in our DFT code, at the one k-point (¼, ¼, ¼) and at the film's own fixed lattice. r²SCAN found the structures, with the middle of a smooth cutoff at 330 eV in the searches and then at 540 eV. HSE06, DD-PBE0 and HISS are single points at those structures, at 510 eV. DD-PBE0 has 1/ε∞ = 0.337 of exact exchange, by the film's calculated ε∞, and HISS is a double range-separated hybrid. An even number of electrons was relaxed without spin, and then tested for a lower magnetic state in r²SCAN, but in the hybrids only at saddles with a narrow gap. \"HSE06, relaxed\" is no single point, but has each structure converged again in HSE06. At each charge DFT relaxed starting structures about the site, and for a full shell that stayed there a learned potential proposed more. The lowest form at the site was taken, which needn't be the lowest in the cell. Where hops were searched, it then settled, step by step, into any lower minimum that it reaches with its electrons kept, either over less than 0.2 eV or, if that minimum is no hop away, by a way no higher than its lowest hop. Values are for the settled form unless they say otherwise. H was searched throughout one sphere, of radius 3.5 Å about an O, so its forms lie at different places. At +1 it's a hydroxyl. At −1 it was searched as H⁻ on metal, and separately as a hydroxyl beside two electrons that metals trap within 4.2 Å of the H, and a level takes the lower of those in each method unless it says otherwise. That second search mostly began by drawing two metals together as the O between them made way. It had no learned potential, hops or settling, so how fast its form arises is unknown, and charge 0 wasn't started from it. A hop moves an O or H by over 1.5 Å to another site, or changes what an H is bonded to. It keeps any trapped electrons at every minimum and saddle on its way, and in r²SCAN has a barrier back of at least 0.15 eV. Its barrier is r²SCAN's highest saddle over the start, with no zero-point energy or correction for images. Where it has several, those within 0.1 eV of that one were tested too, and some lower ones, as where its prefactor is large. Its rate adds the waiting time over any of them that lengthens the wait by a quarter or more in some method. An untested one may still be the slowest. A rate is along that one way, and counts no time in any minimum but the start. A hop's end may fall further. A single hop may be undone, so these aren't the activation energies of diffusion. Climbing-image nudged elastic bands (NEBs) ran towards the likeliest neighbouring minima. A saddle was sought at each hump, and any that converged was relaxed down both sides, until saddles, or NEBs with no hump, joined the two ends, or a few rounds had run. The lowest hops found are given, with each sort of end in turn. Rates are from harmonic transition-state theory with quantum modes and no thermal expansion, times Skodje and Truhlar's tunnelling factor for a parabolic barrier. A prefactor is one saddle's rate divided by exp(−barrier/kT), so it includes the zero-point energy, which the barrier leaves out. Every method's rate has r²SCAN's prefactor, in which any other mode within 15 cm⁻¹ of zero counts as 15. The modes are the whole cell's, at the lower cutoff. Structures and charges are r²SCAN's. In, Ga and Zn count as bonded to O within 2.65, 2.35 and 2.5 Å, and to H within 2.45, 2.2 and 2.25. A bond to O is broken or made if it passes that by 0.15 Å on both sides. Coordinates are in Å from the O, the vacant site, the H or the middle of two H.", "film's_making": "The film is modelled by 8 cubic, periodic and stoichiometric cells of 168 atoms, with no surface and no hydrogen of their own. A learned potential cooled each from a melt, at 10 K/ps from 1,900 to 700 K, in a swollen box that it then released, which left it less dense, with wider voids. r²SCAN relaxed the cells to zero pressure, though a cube keeps a shear stress of about 1 GPa, and aged them: it put a vacancy (neutral, and +2) or a proton at each O, or a hydride beside each metal atom, relaxed, undid that and relaxed again, and kept any form that was over 0.04 eV lower with no O–O or metal–metal bond. A wider search can still find lower ones. A sputtered or ALD film isn't made so, and its structure may differ.", "known_errors": "At 34 sites r²SCAN's search was repeated with twice the effort and another seed. Of their 50 lowest barriers, 37 stayed within 0.05 eV. The rest moved by a median of 24%, and three several-fold, mostly as the defect began in another form. At the full cutoff and with opposite finite differences, 12 hops' r²SCAN prefactors moved by 0.08 of a decade (root mean square; 20%), but the harmonic approximation itself wasn't tested. Converged again in cells eight times as large, in r²SCAN at the lower cutoff, 61 barriers moved by 0.10 eV (root mean square; 12% of their mean), and most where the defect rearranges the film widely. Nine more had saddles whose filled level lay over r²SCAN's conduction edge or within 0.3 eV of it, and at least four of those ionised. Even with their electrons kept at the defect, the nine fell by 25% on average (17% in HSE06 at those structures), and two by over 75%. At the same structures, 31 r²SCAN barriers differed in VASP by 0.05 eV (root mean square; 6%). Against the RPA at the same structures, 36 barriers of defects with H were on average 12% lower in r²SCAN, and 7 to 8% in HSE06 and DD-PBE0, while HISS's scattered by 12%. For 24 of bare vacancies, the root mean square difference was 5% in HSE06 and DD-PBE0, 10% in r²SCAN and 14% in HISS. ", "lab_check": "We found no measurement of single hops in a film, or of H⁻'s, so only H⁺'s long-range diffusion was tested. For H⁺ in crystalline In₂O₃, HSE06's diffusivity at 450 °C was 6 times the measured one, within our bar of 30 times, but its activation energy was 44% (0.21 eV) too high, which misses our bar of 25%. In amorphous InGaZnO₄, HSE06's diffusivity (a geometric mean of eight cells) was off from four measured ones by a factor of 12 (from the logarithms' root mean square), within the bar of 30, being about 12 times too low at 100 °C and 19 times too high at 400. Its activation energy was 54% (0.44 eV) over the slope through those four, which misses the bar of 25%, and the other methods' were 46 to 68% over. The search was widened after the first comparison, in which HSE06 had a factor of 14 and 61%. The four are from one study, by way of a later paper's figure, of films rich in H whose ratio we took to be 1:1:1, and don't lie on one line: deuterium's slope up to 200 °C is 0.89 eV, and H's from 300 °C is 1.29. In crystalline ZnO, where we set no bar as measured slopes disagree, HSE06's diffusivity at 300 °C was about 85 times two measured ones, which traps may lower. Models of films' anneals and transistors' drift that were built on like calculations have missed their tests against measurements.", "cell": {"atoms": "In24 Ga24 Zn24 O96", "side_Å": 13.84, "film's_density_g/cm³": 4.75}, "site": "cell 6, site 152, an O that was chosen at random, apart from its cell's others", "charges": [{"charge": "+1", "start": {"hydrogen_is": "a hydroxyl", "hydrogen": [{"nearest_O_Å": 0.977, "next_O_Å": 1.91, "between_those_O_Å": 2.73, "nearest_O's_metals": "Ga at 1.89 Å (4 O), In at 2.17 Å (5 O)", "Bader_charge_e": 0.63}]}, "search": "30 relaxations at neighbouring places, 40 NEBs and 48 saddles", "hops": [{"hop": "the proton moves to another O", "saddles_on_the_way": 3, "at_the_highest": "H turns on its O", "H_moves_Å": [3.17], "film's_change": {"furthest_move": "O by 1.43 Å", "move_over_0.5_Å": "2 O, 2 Ga and 1 Zn", "bonds_broken": "1 In–O and 1 Ga–O", "bonds_made": "1 Ga–O and 1 Zn–O"}, "saddle": {"its_unstable_mode_moves_most": "H", "hydrogen": [{"nearest_O_Å": 0.967, "next_O_Å": 2.76, "between_those_O_Å": 2.93, "nearest_O's_metals": "Ga at 1.92 Å (4 O), Ga at 1.98 Å (4 O)", "Bader_charge_e": 0.57}], "atoms_within_3.5_Å_of_the_moving_H_xyz": "H 0.00 0.00 0.00; O -0.83 0.32 0.37; Ga -0.32 0.86 2.14; Ga -2.19 0.04 -1.05; O 1.04 -0.29 2.54; O 1.90 1.28 -1.75; O -1.24 0.84 -2.46; Ga 0.57 0.57 -2.85; O 0.81 -1.23 -2.62; O -0.01 -3.07 0.39; O -2.26 -1.73 -1.37; In -0.44 -2.69 -1.65; Zn 0.46 -2.35 2.22", "imaginary_wavenumber_cm⁻¹": 276}, "end": {"hydrogen_is": "a hydroxyl", "hydrogen": [{"nearest_O_Å": 0.984, "next_O_Å": 1.92, "between_those_O_Å": 2.79, "nearest_O's_metals": "Ga at 1.91 Å (4 O), Ga at 1.97 Å (4 O)", "Bader_charge_e": 0.61}]}, "end_over_the_start_eV": {"r²SCAN": 0.87, "HSE06": 0.9, "DD-PBE0": 0.97, "HISS": 1.0, "HSE06, relaxed": 0.91}, "barrier_eV": {"r²SCAN": 1.13, "HSE06": 1.15, "DD-PBE0": 1.22, "HISS": 1.26, "HSE06, relaxed": 1.16}, "barrier's_range_across_methods": {"eV": 0.13, "percent_of_their_mean": 11}, "repeats": [{"method": "r²SCAN in VASP 6.6.1, with its usual PAW potentials (In_d, Ga_d, Zn, O and H), at 600 eV and at the same k-point and structures. Where a filled level lies within 0.5 eV of the conduction edge, the lower of a singlet and a triplet is taken. A charged cell's PBEsol start warns of BRMIX, as it begins from neutral atoms.", "barrier_eV": 1.13}], "zero-point_change_eV": -0.06, "rates": {"100 °C": {"prefactor_THz": 99.0, "log10_of_the_rate_per_second": {"r²SCAN": -1.3, "HSE06": -1.5, "DD-PBE0": -2.5, "HISS": -3.0, "HSE06, relaxed": -1.7}, "range_in_decades": 1.8, "H's_rate_over_D's": 1.3}, "250 °C": {"prefactor_THz": 89.0, "log10_of_the_rate_per_second": {"r²SCAN": 3.1, "HSE06": 2.9, "DD-PBE0": 2.2, "HISS": 1.8, "HSE06, relaxed": 2.8}, "range_in_decades": 1.3, "H's_rate_over_D's": 1.3}, "400 °C": {"prefactor_THz": 87.0, "log10_of_the_rate_per_second": {"r²SCAN": 5.5, "HSE06": 5.3, "DD-PBE0": 4.8, "HISS": 4.5, "HSE06, relaxed": 5.3}, "range_in_decades": 1.0, "H's_rate_over_D's": 1.3}}}, {"hop": "the proton moves to another O", "saddles_on_the_way": 3, "H_moves_Å": [3.66], "film's_change": {"furthest_move": "O by 1.48 Å", "move_over_0.5_Å": "7 O, 2 Zn and 2 Ga", "bonds_broken": "2 In–O, 1 Ga–O and 2 Zn–O", "bonds_made": "1 Ga–O and 2 Zn–O"}, "saddle": {"its_unstable_mode_moves_most": "H", "hydrogen": [{"nearest_O_Å": 0.967, "next_O_Å": 2.48, "between_those_O_Å": 3.35, "nearest_O's_metals": "Ga at 1.91 Å (4 O), Ga at 1.97 Å (4 O)", "Bader_charge_e": 0.55}], "imaginary_wavenumber_cm⁻¹": 502}, "end": {"hydrogen_is": "a hydroxyl", "hydrogen": [{"nearest_O_Å": 0.989, "next_O_Å": 1.73, "between_those_O_Å": 2.71, "nearest_O's_metals": "Ga at 1.86 Å (4 O), In at 2.30 Å (5 O)", "Bader_charge_e": 0.6}]}, "end_over_the_start_eV": {"r²SCAN": 0.58, "HSE06": 0.44, "DD-PBE0": 0.4, "HISS": 0.32, "HSE06, relaxed": 0.45}, "barrier's_range_across_methods": {"eV": 0.09, "percent_of_their_mean": 6}, "zero-point_change_eV": -0.05, "rates": {"100 °C": {"prefactor_THz": 59.0, "log10_of_the_rate_per_second": {"r²SCAN": -5.5, "HSE06": -5.7, "DD-PBE0": -6.4, "HISS": -6.8, "HSE06, relaxed": -5.9}, "range_in_decades": 1.2, "H's_rate_over_D's": 1.4}, "250 °C": {"prefactor_THz": 54.0, "log10_of_the_rate_per_second": {"r²SCAN": 0.0, "HSE06": -0.1, "DD-PBE0": -0.7, "HISS": -0.9, "HSE06, relaxed": -0.3}, "range_in_decades": 0.9, "H's_rate_over_D's": 1.3}, "400 °C": {"prefactor_THz": 53.0, "log10_of_the_rate_per_second": {"r²SCAN": 3.0, "HSE06": 2.9, "DD-PBE0": 2.5, "HISS": 2.3, "HSE06, relaxed": 2.8}, "range_in_decades": 0.7, "H's_rate_over_D's": 1.3}}}, {"hop": "the proton moves to another O", "saddles_on_the_way": 2, "at_the_highest": "a rearrangement on the way", "H_moves_Å": [2.44], "film's_change": {"furthest_move": "O by 1.48 Å", "move_over_0.5_Å": "4 O, 2 Zn and 2 Ga", "bonds_broken": "1 In–O, 1 Ga–O and 2 Zn–O", "bonds_made": "1 Ga–O and 2 Zn–O"}, "saddle": {"its_unstable_mode_moves_most": "Zn", "hydrogen": [{"nearest_O_Å": 0.989, "next_O_Å": 1.92, "between_those_O_Å": 2.89, "nearest_O's_metals": "Ga at 1.97 Å (4 O), In at 2.21 Å (4 O)", "Bader_charge_e": 0.62}], "moving_O's_metals": "Zn at 1.92 Å (4 O), In at 2.13 Å (5 O), In at 2.21 Å (6 O)", "imaginary_wavenumber_cm⁻¹": 51}, "end": {"hydrogen_is": "a hydroxyl", "hydrogen": [{"nearest_O_Å": 0.968, "next_O_Å": 2.51, "between_those_O_Å": 3.46, "nearest_O's_metals": "Zn at 1.86 Å (4 O), Ga at 2.01 Å (4 O), Zn at 2.42 Å (4 O)", "Bader_charge_e": 0.6}]}, "end_over_the_start_eV": {"r²SCAN": 0.95, "HSE06": 0.91, "DD-PBE0": 0.91, "HISS": 0.87}, "barrier_eV": {"r²SCAN": 1.6, "HSE06": 1.62, "DD-PBE0": 1.72, "HISS": 1.74}, "barrier's_range_across_methods": {"eV": 0.14, "percent_of_their_mean": 8}, "zero-point_change_eV": -0.06, "rates": {"100 °C": {"prefactor_THz": 370.0, "log10_of_the_rate_per_second": {"r²SCAN": -7.0, "HSE06": -7.3, "DD-PBE0": -8.7, "HISS": -8.9}, "range_in_decades": 1.9, "H's_rate_over_D's": 1.0}, "250 °C": {"prefactor_THz": 320.0, "log10_of_the_rate_per_second": {"r²SCAN": -0.9, "HSE06": -1.1, "DD-PBE0": -2.1, "HISS": -2.3}, "range_in_decades": 1.3, "H's_rate_over_D's": 1.0}, "400 °C": {"prefactor_THz": 300.0, "log10_of_the_rate_per_second": {"r²SCAN": 2.5, "HSE06": 2.3, "DD-PBE0": 1.6, "HISS": 1.5}, "range_in_decades": 1.0, "H's_rate_over_D's": 1.0}}, "notes": ["At the saddle, a run in relaxed HSE06 failed.", "At the end, relaxing in HSE06 led to another structure, with a move of 0.6 Å, so that has no value."]}]}, {"charge": "−1", "start": {"hydrogen_is": "H on metal", "hydrogen": [{"nearest_O_Å": 2.78, "its_metals": "Ga at 1.54 Å (3 O)", "Bader_charge_e": -0.36}]}, "search": "40 relaxations at neighbouring places, 22 NEBs and 32 saddles", "ionising": "It can give electrons to the conduction band, as it becomes a hydroxyl. In r²SCAN the lowest such way found has its top 2.00 eV over the start. That is only an upper bound, and has no rate, since the band lies well over its true edge at this k-point.", "hops": [{"hop": "H moves among the metals", "saddles_on_the_way": 3, "H_moves_Å": [3.81], "film's_change": {"furthest_move": "O by 1.58 Å", "move_over_0.5_Å": "6 O, 1 Ga and 1 Zn", "bonds_broken": "2 In–O and 2 Zn–O", "bonds_made": "1 In–O, 1 Ga–O and 2 Zn–O"}, "saddle": {"its_unstable_mode_moves_most": "H", "hydrogen": [{"nearest_O_Å": 2.448, "its_metals": "In at 1.99 Å (5 O), In at 2.01 Å (5 O)", "Bader_charge_e": -0.46}], "imaginary_wavenumber_cm⁻¹": 72}, "end": {"hydrogen_is": "H on metal", "hydrogen": [{"nearest_O_Å": 2.534, "its_metals": "In at 1.74 Å (4 O)", "Bader_charge_e": -0.39}]}, "end_over_the_start_eV": {"r²SCAN": 0.9, "HSE06": 0.93, "DD-PBE0": 0.86, "HISS": 0.86, "HSE06, relaxed": 0.94}, "barrier_eV": {"r²SCAN": 1.15, "HSE06": 1.24, "DD-PBE0": 1.22, "HISS": 1.24, "HSE06, relaxed": 1.25}, "barrier's_range_across_methods": {"eV": 0.1, "percent_of_their_mean": 8}, "repeats": [{"method": "r²SCAN in VASP 6.6.1, with its usual PAW potentials (In_d, Ga_d, Zn, O and H), at 600 eV and at the same k-point and structures. Where a filled level lies within 0.5 eV of the conduction edge, the lower of a singlet and a triplet is taken. A charged cell's PBEsol start warns of BRMIX, as it begins from neutral atoms.", "barrier_eV": 1.21}], "zero-point_change_eV": -0.01, "rates": {"100 °C": {"prefactor_THz": 6.5, "log10_of_the_rate_per_second": {"r²SCAN": -2.7, "HSE06": -3.9, "DD-PBE0": -3.6, "HISS": -4.0, "HSE06, relaxed": -4.0}, "range_in_decades": 1.3, "H's_rate_over_D's": 1.3}, "250 °C": {"prefactor_THz": 5.6, "log10_of_the_rate_per_second": {"r²SCAN": 1.7, "HSE06": 0.8, "DD-PBE0": 1.0, "HISS": 0.8, "HSE06, relaxed": 0.7}, "range_in_decades": 1.0, "H's_rate_over_D's": 1.2}, "400 °C": {"prefactor_THz": 5.1, "log10_of_the_rate_per_second": {"r²SCAN": 4.1, "HSE06": 3.5, "DD-PBE0": 3.6, "HISS": 3.4, "HSE06, relaxed": 3.4}, "range_in_decades": 0.7, "H's_rate_over_D's": 1.2}}}, {"hop": "from H on metal to a hydroxyl", "saddles_on_the_way": 3, "H_moves_Å": [1.88], "film's_change": {"furthest_move": "O by 1.58 Å", "move_over_0.5_Å": "6 O, 2 Ga, 1 In and 1 Zn", "bonds_broken": "2 In–O and 1 Zn–O", "bonds_made": "3 In–O, 1 Ga–O and 2 Zn–O"}, "saddle": {"its_unstable_mode_moves_most": "H", "hydrogen": [{"nearest_O_Å": 1.299, "next_O_Å": 2.94, "between_those_O_Å": 3.32, "Bader_charge_e": 0.14}], "atoms_within_3.5_Å_of_the_moving_H_xyz": "H 0.00 0.00 0.00; O -0.05 0.91 -0.93; Ga 1.79 1.12 -0.17; In 1.03 -1.66 0.94; In -1.30 -0.50 -2.47; O 2.91 -0.39 -0.18; O 1.79 2.36 1.10; Ga -0.83 2.53 -1.74; O -2.97 -0.65 -1.21; O -0.89 -3.15 0.53", "imaginary_wavenumber_cm⁻¹": 1387}, "end": {"hydrogen_is": "a hydroxyl", "hydrogen": [{"nearest_O_Å": 0.966, "next_O_Å": 2.99, "between_those_O_Å": 3.46, "nearest_O's_metals": "Ga at 1.88 Å (4 O), Ga at 2.11 Å (4 O)", "Bader_charge_e": 0.59}], "trapped_electrons": {"of_the_highest_filled_level": "In with 4 O has 26% (and gains 0.77 e), Ga with 4 O has 13% (and gains 0.33 e)", "closest_of_those_metals": "In–Ga at 2.72 Å, against 3.63 in the perfect film"}}, "end_over_the_start_eV": {"r²SCAN": 0.92, "HSE06": 1.05, "DD-PBE0": 1.17, "HISS": 1.32, "HSE06, relaxed": 1.03}, "barrier's_range_across_methods": {"eV": 0.57, "percent_of_their_mean": 25}, "zero-point_change_eV": -0.1, "rates": {"100 °C": {"prefactor_THz": 1600.0, "log10_of_the_rate_per_second": {"r²SCAN": -12.3, "HSE06": -15.4, "DD-PBE0": -17.6, "HISS": -20.0, "HSE06, relaxed": -15.6}, "range_in_decades": 7.8, "H's_rate_over_D's": 6.0}, "250 °C": {"prefactor_THz": 310.0, "log10_of_the_rate_per_second": {"r²SCAN": -5.1, "HSE06": -7.4, "DD-PBE0": -8.9, "HISS": -10.6, "HSE06, relaxed": -7.5}, "range_in_decades": 5.5, "H's_rate_over_D's": 2.6}, "400 °C": {"prefactor_THz": 170.0, "log10_of_the_rate_per_second": {"r²SCAN": -1.0, "HSE06": -2.8, "DD-PBE0": -4.0, "HISS": -5.3, "HSE06, relaxed": -2.8}, "range_in_decades": 4.3, "H's_rate_over_D's": 2.0}}}]}], "note_on_the_runs": "A run of rough relaxations has up to four, with the time of all and the steps of the longest.", "run_times": ["rough r²SCAN relaxations of a search, in our DFT code, 20 runs (169 atoms): 237 to 734 s each on 8 vCPUs (AMD EPYC).", "rough r²SCAN bands, with their saddles and descents, in our DFT code, 62 runs (169 atoms): 204 to 4,110 s each on 8 vCPUs (AMD EPYC).", "r²SCAN saddle search and single point, in our DFT code, 6 runs (169 atoms): 272 to 674 s each on 8 vCPUs (AMD EPYC).", "single points in HSE06, DD-PBE0, HISS, with the search for lower states, in our DFT code, 10 runs (169 atoms): 44 to 62 s each on one H200.", "HSE06 saddle search and single point, in our DFT code, 3 runs (169 atoms): 32 to 42 s each on one H200.", "r²SCAN relaxation and single point, in our DFT code, 5 runs (169 atoms): 218 to 337 s each on 8 vCPUs (AMD EPYC).", "HSE06 relaxation and single point, in our DFT code, 4 runs (169 atoms): 24 to 29 s each on one H200.", "the whole cell's rough r²SCAN force constants, by finite differences, in our DFT code, 6 runs (169 atoms): 199 to 241 s each on one H200.", "HSE06 relaxation and single point, in our DFT code (169 atoms): 28 s on one H100.", "the whole cell's rough r²SCAN force constants, by finite differences, in our DFT code, 2 runs (169 atoms): 227 to 245 s each on one H100.", "HSE06 saddle search and single point, in our DFT code (169 atoms): 42 s on one H100.", "single points in r²SCAN, HSE06, DD-PBE0, HISS, with the search for lower states, in our DFT code, 2 runs (169 atoms): 51 to 52 s each on one H100."]}